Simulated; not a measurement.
{"formula": "Ag2CoV2S6", "space_group": "C2/m", "property": "relaxed structure and formation energy", "method": {"name": "r²SCAN", "program": "dft", "known_error": "On compounds other than oxides and halides in our tests, it missed measured formation enthalpies by 0.06 eV per atom and volumes by 1.6% on average. Its competing phases and elements may have used any of our builds. Put on one zero, their energies agreed within 0.13 meV per atom in nine of ten, but about one magnetic run in fifty ended in another state."}, "notes": ["A learned potential took the relaxation's first steps, and DFT finished it. No distortion of lower symmetry was looked for, except any that an order of spins or orbitals brings, so the crystal may be unstable against one.", "The hull is built from a list of measured and predicted phases of these elements, in the same method. Most of those were relaxed by a learned potential and then loosely by DFT, which in a few left the potential's cell as it was.", "In our tests the cohesive energies of 22 transition metals missed by 0.4 eV per atom on average, and a compound carries its elements' errors in proportion.", "A label such as Ag1 counts that element's sites, in the structure's order.", "Our list of phases has no other structure of this formula, so none was compared.", "r²SCAN can choose the wrong magnetic order, or give one to a crystal that really has none."], "caution": "Some of these results are doubtful; see the notes after them.", "values": {"formation_energy_eV_per_atom": -0.695, "energy_above_hull_meV_per_atom": 45, "cohesive_energy_eV_per_atom": 4.11, "band_gap_eV": 0.49, "gap_is_direct": false, "least_direct_gap_eV": 0.54, "density_g_per_cm3": 4.44, "volume_Å3_per_atom": 19.32, "magnetic_order": "ferromagnetic", "kind_of_order_is_decided_in_this_method": false, "net_moment_μB_per_formula_unit": 3.0, "dimensions_of_bonding": 3, "is_polar": false, "nearest_neighbours_Å": {"Co–S": 2.26, "V–S": 2.29, "Ag–S": 2.35}, "neighbours": {"Ag1": "2 S at 2.38 Å (178° apart)", "Ag2": "2 S at 2.35 Å (172° apart) and 1 Ag at 3.03 Å", "Co": "6 S at 2.26 to 2.34 Å [CoS₆ octahedron, angles 86 to 96°]", "V": "6 S at 2.29 to 2.50 Å and 1 V at 2.90 Å [VS₆ octahedron, angles 77 to 102°]", "S1 and S2": "2 V at 2.29 to 2.33 Å and 1 Co at 2.33 to 2.34 Å", "S3 and S4": "1 Co at 2.26 to 2.28 Å, 2 V at 2.35 to 2.50 Å and 1 Ag at 2.35 to 2.38 Å"}, "shortest_distances_of_other_pairs_Å": {"Co–V": 3.11, "Ag–Co": 3.95}, "lowest_mixture_of_other_formulas": [{"formula": "V5S8", "space_group": "C2/m", "share_of_atoms": 0.394, "formation_energy_eV_per_atom": -1.2, "structure_is_from": "the Materials Project"}, {"formula": "AgCoS2", "space_group": "R-3m", "share_of_atoms": 0.364, "formation_energy_eV_per_atom": -0.405, "structure_is_from": "OQMD"}, {"formula": "Ag3VS4", "space_group": "Pmn2_1", "share_of_atoms": 0.242, "formation_energy_eV_per_atom": -0.497, "structure_is_from": "our own calculations"}], "energy_above_that_mixture_meV_per_atom": 45}, "structure": {"cell": {"a": 14.745, "b": 10.121, "c": 5.845, "beta": 102.93}, "sites": [["Ag", "4g", 0, 0.159, 0], ["Ag", "4h", 0, 0.3503, 0.5], ["Co", "4i", 0.2488, 0, 0.274], ["V", "8j", 0.2464, 0.1435, 0.7427], ["S", "4i", 0.1429, 0, 0.518], ["S", "4i", 0.3421, 0, 0.0011], ["S", "8j", 0.1618, 0.3344, 0.5363], ["S", "8j", 0.165, 0.1633, 0.055]], "relaxed_in": "r²SCAN", "before_relaxation": {"source": "a calculated one from the Alexandria database", "space_group": "C2/m", "cell": {"a": 5.655, "b": 10.08, "c": 7.426, "beta": 102.28}, "sites": [["Ag", "4g", 0, 0.1559, 0], ["Co", "2c", 0, 0, 0.5], ["V", "4h", 0, 0.3675, 0.5], ["S", "4i", 0.3761, 0, 0.7108], ["S", "8j", 0.1054, 0.1695, 0.3293]]}}, "notes_on_the_results": {"notes": ["The crystal's relaxation began in space group C2/m with 11 atoms in the primitive cell, and didn't keep that symmetry.", "Through its 6 S, Co shares edges with 6 V. Through its 6 S, V shares edges with 3 Co and 3 V. That count leaves out Ag.", "The formation energy is relative to fcc Ag, ferromagnetic fcc Co (lower in r²SCAN than its usual form), bcc V and orthorhombic S₈.", "The magnetic order is undecided, since an order that lay near or below parallel spins in rougher runs has no final run on this structure.", "The band gap is indirect, from a point near k = (0.87, 0, −0.19) to Γ. Both edges of the gap belong to the majority spin. The least direct gap within one spin lies at a point near k = (0.8, 0, −0.15). Here k is in the reciprocal axes of the conventional cell.", "Without a U, the gap in r²SCAN of a compound with moments on an open d shell can be several times too narrow."]}, "run_times": {"relaxation_and_ground_state": ["The learned potential PET-OMat, first guess at the structure, which DFT may not use (11 atoms): 18 s on 4 vCPUs (AMD EPYC).", "r²SCAN single point, 9 runs (11 atoms): from 9 s (100 k-points, light settings) to 36 s (100 k-points, spin-polarised, light settings) on 4 vCPUs, summing to 2.5 min.", "r²SCAN single point, 23 runs (spin-polarised): from 9 s (11 atoms, 240 k-points) to 1.8 min (22 atoms, 108 k-points, light settings) on 16 vCPUs, summing to 9.7 min.", "r²SCAN relaxation, 3 runs (spin-polarised): from 13 s (11 atoms, 80 k-points, 8 steps) to 1.9 min (44 atoms, 24 k-points, 8 steps) on 16 vCPUs, summing to 3.5 min.", "r²SCAN single point (11 atoms, 100 k-points, spin-polarised, light settings): 39 s on 4 vCPUs (AMD EPYC).", "r²SCAN single point, 6 runs (spin-polarised, light settings): from 16 s (22 atoms, 45 k-points) to 7.6 min (22 atoms, 120 k-points) on 16 vCPUs, summing to 13 min.", "r²SCAN single point with band energies, 2 runs (22 atoms, 96 k-points, spin-polarised): 38 s (bands at 49 k-points) and 58 s (bands at 105 k-points) on 16 vCPUs.", "Together these used 7.7 vCPU-hours."]}}